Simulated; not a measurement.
{"formula": "Ba3ThZr2O9", "space_group": "P-3m1", "property": "band gap", "method": {"name": "HSE06, without phonons or spin–orbit coupling, but for the values that name the coupling", "program": "dft", "known_error": "In our tests on crystals other than halides to which it gave 4 to 6 eV, HSE06 missed 14 measured band gaps by 0.4 eV on average, nearly always too narrow, and 28 edges of absorption by as much, either way."}, "notes": ["The change that spin–orbit coupling makes to the gap is from HSE06 made self-consistent with it."], "values": {"band_gap_eV": 5.0, "gap_type": "indirect", "valence_top_at": "K", "conduction_bottom_at": "Γ", "least_direct_gap_eV": 5.15, "least_direct_gap_at": "Γ", "band_gap_with_spin_orbit_eV": 4.81, "least_direct_gap_with_spin_orbit_eV": 4.94}, "structure": {"cell": {"a": 6.094, "c": 7.552}, "sites": [["Ba", "1a", 0, 0, 0], ["Ba", "2d", "1/3", "2/3", 0.3153], ["Th", "1b", 0, 0, 0.5], ["Zr", "2d", "1/3", "2/3", 0.8403], ["O", "3e", 0.5, 0, 0], ["O", "6i", 0.1727, 0.8273, 0.6814]], "relaxed_in": "r²SCAN", "starting_structure": "a calculated one from the Alexandria database"}, "ground_state": {"method": "r²SCAN", "program": "dft", "energy_above_hull_meV_per_atom": 48, "band_gap_eV": 4.02, "band_gap_with_spin_orbit_eV": 3.83, "magnetic_order": "none"}, "run_times": {"this_property": ["HSE06 single point with band energies (15 atoms, 18 k-points, bands at 2 k-points): 19 s on 16 vCPUs (Intel Xeon).", "HSE06 single point (15 atoms, 18 k-points): 9 s on 16 vCPUs (Intel Xeon).", "HSE06+SOC single point (15 atoms, 18 k-points): 1.7 min on 16 vCPUs (Intel Xeon).", "Together these used 35 vCPU-minutes."]}}